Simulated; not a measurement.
{"formula": "RbLuMnS3", "space_group": "Cmcm", "property": "refractive index and optical absorption", "method": {"name": "r²SCAN+rVV10 by independent particles, moved to HSE06's gap, without excitons, local fields, phonons or spin–orbit coupling", "program": "dft", "known_error": "We have no test on magnets, and in our tests on 54 other crystals with direct gaps over 1.2 eV, it missed the refractive index measured below the gap by 3% on average."}, "notes": ["In a magnet one shift for all transitions is crude, and those within an ion's own shell, which colour many such crystals, are missing.", "The onsets share the error of HSE06's gap. In our tests on eight chalcogenides of divalent manganese, HSE06 missed the measured gap by 0.3 eV on average, and was about 1 eV too narrow in the one oxide.", "The remaining notes are on the crystal's structure and ground state.", "Without a U, the gap in r²SCAN+rVV10 of a compound with moments on an open d shell can be several times too narrow.", "r²SCAN+rVV10 can choose the wrong magnetic order, or give one to a crystal that really has none."], "structure": {"cell": {"a": 3.937, "b": 14.542, "c": 10.392}, "sites": [["Rb", "4c", 0, 0.2614, 0.25], ["Lu", "4a", 0, 0, 0], ["Mn", "4c", 0, 0.5409, 0.25], ["S", "4c", 0, 0.9462, 0.25], ["S", "8f", 0, 0.3796, 0.5545]], "relaxed_in": "r²SCAN+rVV10", "starting_structure": "a calculated one from the Open Quantum Materials Database"}, "values": {"refractive_index_at_long_wavelengths": 2.18, "electronic_permittivity": 4.77, "refractive_index_at_589_nm": 2.29, "refractive_index_at_589_nm_by_polarisation": {"along a": 2.34, "along b": 2.13, "along c": 2.38}, "birefringence_at_long_wavelengths": 0.19, "birefringence_at_589_nm": 0.248, "abbe_number": 14, "onset_of_direct_absorption_at_1_per_μm_eV": 3.41, "onset_above_band_gap_eV": 0.18, "onset_of_direct_absorption_at_10_per_μm_eV": 3.54, "direct_absorption_at_589_nm_per_μm": 0, "efficiency_of_an_ideal_solar_cell_0.5_μm_thick_by_direct_absorption_percent": 1.7}, "ground_state": {"method": "r²SCAN+rVV10", "program": "dft", "energy_above_hull_meV_per_atom": 4, "magnetic_order": "antiferromagnetic"}, "notes_on_the_results": {"notes": ["Every transition is moved up by 1.12 eV, which makes the least direct gap 3.29 eV, as in HSE06. The band gap in HSE06 is 3.22 eV, and without phonons nothing is absorbed between the two.", "The transition across r²SCAN+rVV10's least direct gap is forbidden or nearly so: its Kane energy 2|p|²/m is under 0.01 eV. The first transition at that point whose mean Kane energy is 1 eV or more lies 1.99 eV higher.", "Some polarisation reaches 1 per μm at 3.38 eV, and at 3.61 eV all of them do, a spread of 0.23 eV. By axis, it is first reached at 3.38 eV along a, 3.61 eV along b and 3.41 eV along c.", "Up to 10 eV, the mean ε₂, smoothed by 0.1 eV, has peaks of 4.6 at 4.0 eV, 3.8 at 4.7 eV, 5.5 at 6.2 eV and 6.1 at 9.4 eV."]}, "run_times": {"this_property": ["HSE06 single point with band energies (24 atoms, 12 k-points, bands at 8 k-points, spin-polarised): 2.9 min on 16 vCPUs (Intel Xeon).", "r²SCAN+rVV10 single point with independent-particle optics (24 atoms, 72 k-points, 36-point k-mesh for the optics, 283 bands, k·p interpolation between the k-points, spin-polarised): 4.4 min on 16 vCPUs (Intel Xeon).", "r²SCAN+rVV10 single point with independent-particle optics (24 atoms, 72 k-points, 1 k-point for the optics, 82 empty bands, spin-polarised): 75 s on 16 vCPUs (Intel Xeon).", "Together these used 2.3 vCPU-hours."]}}